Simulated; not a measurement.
{"formula": "MgInAs", "space_group": "R-3m", "property": "band gap", "method": {"name": "HSE06, without phonons or spin–orbit coupling, but for the values that name the coupling", "program": "dft", "known_error": "In our tests HSE06 closed several narrow gaps, of up to 0.3 eV, and an optical one of 0.75 eV. A zero can also be false where the real crystal has a lower symmetry."}, "structure": {"cell": {"a": 4.296, "c": 28.191}, "sites": [["Mg", "6c", 0, 0, 0.1324], ["In", "6c", 0, 0, 0.3726], ["As", "6c", 0, 0, 0.2299]], "relaxed_in": "r²SCAN+rVV10", "starting_structure": "a calculated one from the Alexandria database"}, "values": {"band_gap_eV": 0.0, "band_gap_with_spin_orbit_eV": 0.0}, "ground_state": {"method": "r²SCAN+rVV10", "program": "dft", "energy_above_hull_meV_per_atom": 134, "band_gap_eV": 0.0, "magnetic_order": "none"}, "notes_on_the_results": {"notes": ["When HSE06 is made self-consistent with spin–orbit coupling, there is still no gap."]}, "run_times": {"this_property": ["HSE06 single point with band energies (6 atoms, 100 k-points, bands at 3 k-points): 18 s on 16 vCPUs (AMD EPYC).", "r²SCAN+SOC single point with band energies (6 atoms, 242 k-points, with a search for the band edges over many further k-points): 10 s on 16 vCPUs (AMD EPYC).", "HSE06+SOC single point with band energies (6 atoms, 100 k-points, bands at 2 k-points): 2.6 min on 16 vCPUs (Intel Xeon).", "r²SCAN single point, 2 runs (6 atoms): 5 s (81 k-points) and 10 s (722 k-points) on 4 vCPUs (Intel Xeon).", "r²SCAN single point with band energies (6 atoms, 392 k-points, bands at 156 k-points): 20 s on 4 vCPUs (Intel Xeon).", "Together these used 52 vCPU-minutes."]}}